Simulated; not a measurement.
{"formula": "La12Fe6Bi", "space_group": "Im-3", "property": "electric field gradients and quadrupole couplings", "method": {"name": "r²SCAN", "program": "dft", "known_error": "In our tests on 74 crystals, none a known magnet or with a U, 83 quadrupole couplings lay typically 10% from the measured ones, but small ones can be far off, and in four salts with nearly degenerate d orbitals Fe's Mössbauer splittings were mostly 1.6 to 3 times too large."}, "notes": ["The gradients are for atoms at rest. Vzz is the tensor's principal value of largest size. A coupling is the size of eQVzz/h, for the isotope's tabulated quadrupole moment Q (Stone, IAEA, INDC(NDS)-0833, 2021).", "Spin–orbit coupling is left out, which can move the gradients at and beside Bi. In our tests it moved some heavy elements' by next to nothing, and Bi's in Bi₂Se₃ by over half.", "The remaining notes are on the crystal's structure and ground state.", "r²SCAN puts the magnetic metals Cr, Fe and Co too low in energy beside many of their compounds, so one that has been made can seem unstable, most of all where that element is among its competing phases.", "A non-collinear magnetic order, of which none was calculated, may be lower.", "r²SCAN can give a metal moments that are too large, or that the real one lacks, and can choose the wrong order."], "caution": "Some of these results are doubtful; see the notes after them.", "values": {"sites": {"La": {"Vzz_1e21_V_per_m2": -11.0, "asymmetry": 0.16, "isotope": "139La", "quadrupole_coupling_size_MHz": 54.8, "highest_NQR_line_MHz": 11.7}, "Fe": {"Vzz_1e21_V_per_m2": -4.63, "asymmetry": 0.83}, "Bi": {"Vzz_1e21_V_per_m2": null}}}, "structure": {"cell": {"a": 10.367}, "sites": [["La", "24g", 0, 0.1971, 0.305], ["Fe", "12e", 0.1081, 0, 0.5], ["Bi", "2a", 0, 0, 0]], "relaxed_in": "r²SCAN", "starting_structure": "a guess, made by putting other elements into a known structure and scaling its cell"}, "ground_state": {"method": "r²SCAN", "program": "dft", "energy_above_hull_meV_per_atom": 166, "magnetic_order": "ferrimagnetic", "kind_of_order_is_decided_in_this_method": false}, "notes_on_the_results": {"notes": ["In 10²¹ V/m², Vzz comes out as +8.5 (asymmetry 0.23) at Bi. That isn't given as a value, since this run lacks the harder PAW data that we use for that element.", "At Fe, a coarser mesh of k-points may change the gradient by up to a quarter, or by 0.04 × 10²¹ V/m² where it is small.", "The gradients are those of the magnetic state, whose order, uneven filling of the orbitals or slight distortion can give a site a gradient or an asymmetry that the structure's symmetry forbids. Where it makes a site's atoms differ, the largest is given. Vzz runs from −11.0 to −8.9 at La and from −4.63 to −1.01 at Fe. An NQR line leaves out the hyperfine field of that order, which would split it.", "Where the asymmetry is near 1, Vzz's sign and axis say little.", "The remaining notes are on the crystal's structure and ground state.", "The magnetic order is undecided, since the lowest states are too close to rank with confidence.", "In its magnetic order, a distortion strains the crystal by up to 2.1% and shifts atoms by up to 0.10 Å, which is averaged out in the structure that is given."]}, "run_times": {"this_property": ["r²SCAN single point with electric field gradients, 2 runs (19 atoms, spin-polarised): 2.5 min (192 k-points) and 3.2 min (7×7×7 k-mesh) on 16 vCPUs (Intel Xeon)."]}}